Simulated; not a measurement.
{"formula": "AuBr", "space_group": "P4_2/ncm", "property": "effective masses", "method": {"name": "r²SCAN+rVV10 without spin–orbit coupling or phonons, as the bare bands' conductivity masses, averaged over each edge's carriers at 300 K", "program": "The DFT code and BoltzTraP2 26.3.1", "known_error": "In our tests against HSE06 with spin–orbit coupling, r²SCAN's mean masses were 8% off for the electrons of 12 semiconductors and 13% off for the holes of nine, which were mostly too light."}, "notes": ["A carrier's mass is the harmonic mean over directions.", "The distance to the next band is the least at one k-point, among the states within 0.1 eV of the edge.", "Spin–orbit coupling on its heavy atoms can change the masses markedly.", "Spin–orbit coupling splits a degenerate valence top, and can make the holes' density-of-states mass lighter.", "The remaining notes are on the crystal's structure and ground state.", "In our tests on compounds of Rh, Ir, Pd, Pt or Au with oxygen or a halogen, the gap in r²SCAN+rVV10 was typically 30 to 50% narrower than HSE06's, which may itself be too wide."], "caution": "Some of these results are doubtful; see the notes after them.", "structure": {"origin_choice": 2, "cell": {"a": 4.156, "c": 12.6}, "sites": [["Au", "4c", 0, 0, 0.5], ["Br", "4e", 0.25, 0.25, 0.1584]], "relaxed_in": "r²SCAN+rVV10", "starting_structure": "a measured one from the Crystallography Open Database"}, "values": {"electron_mass_mₑ": 0.67, "electron_masses_by_direction_mₑ": {"in the ab plane": 0.67, "along c": 0.65}, "electron_density_of_states_mass_mₑ": 0.67, "effective_density_of_conduction_states_at_300_K_per_cm3": 1.4e+19, "conduction_bottom_at": "Γ", "distance_to_the_next_conduction_band_eV": 0.79, "hole_mass_mₑ": 0.72, "hole_masses_by_direction_mₑ": {"in the ab plane": 0.49, "along c": 12}, "hole_density_of_states_mass_mₑ": 2.8, "effective_density_of_valence_states_at_300_K_per_cm3": 1.2e+20, "valence_top_at": "Γ", "distance_to_the_next_valence_band_eV": 0.0}, "ground_state": {"method": "r²SCAN+rVV10", "program": "dft", "energy_above_hull_meV_per_atom": 8, "magnetic_order": "none"}, "notes_on_the_results": {"notes": ["Two bands meet at the valence top.", "With spin–orbit coupling the valence top is at A, so the holes' masses may differ from these.", "The remaining notes are on the crystal's structure and ground state.", "An estimate puts this formula's other structure higher. It rests on a stored DFT result in the DFT code's r²SCAN+D4, shifted by a fit to the scale of the DFT code's r²SCAN+rVV10. Only the shift depends on a structure that a learned potential relaxed."]}, "run_times": {"this_property": ["r²SCAN+rVV10 single point with band energies (8 atoms, 50 k-points, bands at 40 k-points): 12 s on 4 vCPUs (AMD EPYC).", "r²SCAN+rVV10 single point with band energies, 5 runs (8 atoms, 50 k-points): from 9 s (bands at 183 k-points) to 13 s (bands at 320 k-points) on 16 vCPUs (AMD EPYC), summing to 55 s.", "BoltzTraP2, band interpolation and Boltzmann transport (8 atoms, 4 bands, 682 irreducible k-points): 17 s on 4 vCPUs (AMD EPYC).", "Together these used 17 vCPU-minutes."]}}